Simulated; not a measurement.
{"formula": "Ge2ON2", "space_group": "Cmc2_1", "property": "Seebeck coefficient against doping and temperature", "of": {"carriers": "holes"}, "method": {"name": "Boltzmann equation at a constant relaxation time, on r²SCAN's bands with spin–orbit coupling", "program": "Our DFT code and BoltzTraP2 26.3.1"}, "notes": ["BoltzTraP2 interpolated the bands from 169 k-points that symmetry leaves distinct, and misses further points near the edges by about 1 meV.", "Each mass is that of one parabolic band with as many holes and the same conductivity or Seebeck coefficient.", "The values without an axis are for grains of all orientations side by side.", "While one sign of carrier conducts, the coefficient depends on how the relaxation time changes with energy, and not on its length. The second set of values has scattering in proportion to the density of states, which in doped crystals missed measurements by more, nearly always falling short, and sometimes had the wrong sign.", "Doping only moves the Fermi level in the static crystal's bands, which is crude at 10²¹ per cm³. Phonon drag and polarons are left out, and whether the crystal can be so doped or so heated isn't calculated.", "The remaining notes are on the crystal's structure and ground state.", "The gap in r²SCAN is typically 20 to 30% too narrow, by our tests."], "caution": "Some of these results are doubtful; see the notes after them.", "values": {"net_doping_per_cm3": [1e+18, 1e+19, 1e+20, 1e+21], "seebeck_coefficient_microvolt_per_K": {"300 K": [649, 451, 263, 118], "600 K": [774, 576, 380, 199], "900 K": [833, 635, 438, 246]}, "seebeck_coefficient_with_scattering_by_density_of_states_microvolt_per_K": {"300 K": [556, 359, 171, 33], "600 K": [678, 479, 284, 112], "900 K": [755, 556, 360, 177]}, "seebeck_coefficient_by_axis_microvolt_per_K": {"a": {"300 K": [632, 435, 250, 144], "600 K": [824, 627, 432, 262], "900 K": [894, 696, 498, 306]}, "b": {"300 K": [651, 454, 267, 125], "600 K": [782, 584, 388, 206], "900 K": [838, 640, 442, 250]}, "c": {"300 K": [650, 453, 262, 109], "600 K": [756, 558, 362, 176], "900 K": [808, 610, 412, 219]}}, "conductivity_over_relaxation_time_1e18_per_ohm_m_s": {"300 K": [0.012, 0.12, 1.2, 9.0], "600 K": [0.0079, 0.079, 0.78, 6.9], "900 K": [0.0061, 0.061, 0.6, 5.6]}, "conductivity_over_relaxation_time_by_axis_1e18_per_ohm_m_s": {"a": {"300 K": [0.0039, 0.038, 0.35, 2.4], "600 K": [0.0029, 0.029, 0.28, 2.7], "900 K": [0.0029, 0.029, 0.29, 2.9]}, "b": {"300 K": [0.013, 0.13, 1.2, 10], "600 K": [0.0089, 0.089, 0.88, 7.9], "900 K": [0.0071, 0.07, 0.7, 6.6]}, "c": {"300 K": [0.019, 0.19, 1.9, 14], "600 K": [0.012, 0.12, 1.2, 10], "900 K": [0.0083, 0.083, 0.82, 7.4]}}, "fermi_level_below_the_valence_band_top_eV": {"300 K": [-0.13, -0.07, 0.0, 0.08], "600 K": [-0.33, -0.21, -0.09, 0.04], "900 K": [-0.57, -0.39, -0.21, -0.02]}, "conductivity_mass_in_electron_masses": {"300 K": [2.3, 2.3, 2.4, 3.1], "600 K": [3.5, 3.6, 3.6, 4.1], "900 K": [4.6, 4.6, 4.7, 5.0]}, "seebeck_mass_in_electron_masses": {"300 K": [3.3, 3.3, 3.5, 4.4], "600 K": [4.4, 4.4, 4.4, 4.8], "900 K": [4.6, 4.6, 4.6, 4.7]}, "highest_power_factor_over_relaxation_time_1e10_W_per_m_K2_s": {"300 K": 13, "600 K": 27, "900 K": 34}, "doping_at_that_power_factor_per_cm3": {"300 K": 9e+20, "600 K": 1e+21, "900 K": 1e+21}, "seebeck_coefficient_at_that_power_factor_microvolt_per_K": {"300 K": 126, "600 K": 199, "900 K": 246}, "gap_of_these_bands_eV": 3.39}, "structure": {"cell": {"a": 9.33, "b": 5.775, "c": 5.124}, "sites": [["Ge", "8b", 0.1751, 0.1542, 0], ["O", "4a", 0, 0.2404, 0.0817], ["N", "8b", 0.2083, 0.1283, 0.6508]], "relaxed_in": "r²SCAN", "starting_structure": "a measured one from the Crystallography Open Database"}, "ground_state": {"method": "r²SCAN", "program": "our DFT code", "energy_above_hull_meV_per_atom": 4, "magnetic_order": "none"}, "notes_on_the_results": {"notes": ["The bands have a gap of 3.39 eV, against a gap of 3.39 eV without spin–orbit coupling.", "Within 0.3 eV of their top, the valence bands have maxima at a point near k = (1, 0.08, 0) (2 valleys, with one spin), at a point near k = (1, 0.08, 0) (one valley, with one spin, 0.01 eV lower), at the zone-boundary point k = (1, 0, 0) (one valley, 0.07 eV lower) and at a point near k = (0.33, 0, 0.5) (2 valleys, 0.20 eV lower). Here k is in the reciprocal axes of the conventional cell. Valleys with a barrier of under 15 meV between them count as one. Where the coupling parts the spins, a valley that is named for a point may lie beside it.", "The highest power factor is sought among the dopings of 10¹⁷ to 10²¹ per cm³ that give the coefficient the carriers' own sign, and leave the Fermi level within 0.5 eV of the gap. At 600 and 900 K it is still rising at one of those limits.", "The remaining notes are on the crystal's structure and ground state.", "Only estimates put some other structures of this formula higher, so one may still be lower. They rest partly on a stored DFT result in VASP's r²SCAN, shifted by a fit to the scale of our DFT code's r²SCAN, and partly on structures that a learned potential relaxed, and DFT didn't."], "on_the_method": {"known_error": "In our only tests with gaps over 1 eV in r²SCAN, on three oxides and TiCoSb, whose gaps reach 2.2 eV, it fell short of all 14 measured coefficients, typically by a third."}}, "run_times": {"this_property": ["Our DFT code, r²SCAN+SOC single point with band energies, 3 runs (10 atoms, 72 k-points): from 13 s (bands at 58 k-points) to 24 s (bands at 99 k-points) on 16 vCPUs (AMD EPYC), summing to 52 s.", "BoltzTraP2, band interpolation and Boltzmann transport (10 atoms, 12 bands, 169 irreducible k-points): 6 s on 4 vCPUs (Intel Xeon).", "BoltzTraP2, band interpolation and search for valleys (10 atoms, 12 bands, 169 irreducible k-points): 3 s on 4 vCPUs (Intel Xeon).", "Together these used 14 vCPU-minutes."]}}